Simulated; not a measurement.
{"formula": "Ba2Pd6BiP", "space_group": "Pmmn", "property": "orbital make-up of the electronic states", "method": {"name": "r²SCAN, with Löwdin's projections of the states", "program": "our DFT code", "known_error": "In our tests on 61 crystals, our DFT code and VASP agreed within 0.05 eV on a centre and 1 point on a share nine times in ten, but another choice of orbitals often changes a share by 10 to 60% of itself, and typically moves a centre by 0.1 eV, or by 0.3 for an early metal's d and 0.7 for a metal's p."}, "notes": ["Our DFT code projects the states on free atoms' orbitals, made orthogonal by Löwdin's method, and our own script averages over energy, so counts and shares are approximate.", "A shell's centre is the mean energy of the middle 80% of its filled states, over all its element's atoms, and its marks are the means around their 10% and 90% points. Its count includes its share of the bonds, so a formally empty shell has one too.", "Energies are from the Fermi level, and states are counted down to −12 eV, or −17 for Ba 5p, Bi 6s, Bi 6p and P 3p. A shell may have gaps between its marks, so its centre is a mean and needn't be a level. Weight in a distant band can pull a mark far out, and the centre too.", "Densities of states are of both spins, and are converged to about 5%, except beside narrow peaks and in dips. Those at the Fermi level are averaged over about 0.1 eV, so beside a steep edge they take in its tail.", "The rest of the states lies in shells that aren't named, such as most elements' outer s, or in no orbital, as between the atoms. Most metals' empty p shells aren't projected on, so their neighbours' counts and shares take in part of that weight.", "The empty d shell of Ba is projected on for the shares, and not for the counts.", "The d shell of Ba is wide enough to take in part of the neighbours' states, so its weight at the Fermi level can be too high.", "These states are calculated without spin–orbit coupling, which would split Ba 5p and Bi 6p."], "structure": {"origin_choice": 2, "cell": {"a": 6.749, "b": 9.094, "c": 7.357}, "sites": [["Ba", "4e", 0.25, 0.5243, 0.2158], ["Pd", "4e", 0.25, 0.5018, 0.6576], ["Pd", "4f", 0.0465, 0.25, 0.5179], ["Pd", "4f", 0.5438, 0.25, 0.119], ["Bi", "2a", 0.25, 0.25, 0.8613], ["P", "2b", 0.25, 0.75, 0.6271]], "relaxed_in": "r²SCAN", "starting_structure": "a calculated one from the Alexandria database"}, "values": {"filled_shells": {"Ba 5p": {"electrons_per_atom": 6.0, "centre_eV": -13.4, "lower_mark_eV": -13.6, "upper_mark_eV": -12.9}, "Pd 4d": {"electrons_per_atom": 9.4, "centre_eV": -2.62, "lower_mark_eV": -4.3, "upper_mark_eV": -1.4}, "Bi 6s": {"electrons_per_atom": 1.7, "centre_eV": -11.24, "lower_mark_eV": -11.7, "upper_mark_eV": -8.2}, "Bi 6p": {"electrons_per_atom": 3.8, "centre_eV": -2.82, "lower_mark_eV": -4.8, "upper_mark_eV": -0.5}, "P 3p": {"electrons_per_atom": 3.7, "centre_eV": -4.63, "lower_mark_eV": -6.2, "upper_mark_eV": -0.4}}, "states_at_the_fermi_level_per_eV_per_atom": 0.45, "mean_states_per_eV_per_atom_in_ranges_from_the_fermi_level": {"−1.5 to 0 eV": 0.65, "−0.3 to 0 eV": 0.47, "0 to 0.3 eV": 0.34, "0 to 1.5 eV": 0.26}, "shares_at_the_fermi_level_percent": {"Pd 4d": 45, "P 3p": 16, "Ba 5d": 12, "Bi 6p": 9, "the rest": 17}, "states_at_the_fermi_level_per_eV_per_atom_of_its_element": {"Ba 5d": 0.27, "Pd 4d": 0.34, "Bi 6s": 0.018, "Bi 6p": 0.42, "P 3p": 0.73}}, "ground_state": {"method": "r²SCAN", "program": "our DFT code", "energy_above_hull_meV_per_atom": 32, "magnetic_order": "none"}, "notes_on_the_results": {"notes": ["Within 1.5 eV of the Fermi level the density of states, per eV and atom and averaged over about 0.1 eV, is highest (1.45) at −1.45 eV. Within 1.5 eV of the Fermi level it is lowest (0.11) at +0.75 eV."]}, "run_times": {"this_property": ["Our DFT code, r²SCAN single point with density of states, 2 runs (20 atoms, 120 k-points, 720-point k-mesh for the density of states): 2.8 to 3.6 min each on 16 vCPUs (Intel Xeon).", "Of these, the runs added for the analysis of the shells (methods run: r²SCAN) used 58 vCPU-minutes.", "Of these, the runs added for the analysis of the Fermi level (methods run: r²SCAN) used 45 vCPU-minutes.", "A calculation may also rest on runs that weren't added for it."]}}